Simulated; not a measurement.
{"material": "Nb(110) on ZrN(001) (rock salt structure)", "family": "metal films on conducting carbides and nitrides", "design": {"metal": "Nb(110)", "substrate": "ZrN(001)"}, "interface": "Nb(110) on ZrN(001) (rock salt structure)", "metal_structure": "bcc", "model": "A clean film on a clean face, at 0 K. It is strained to a common cell with at least six of its atoms to a layer, and never to a smaller one or a multiple of that, even where the two lattices match, so it usually meets the face at many different sites. The work of adhesion is the work to part them, or twice the metal's surface energy if that is less. The contact angle follows from it by the Young–Dupré equation.", "method": "r²SCAN+rVV10 with PAW at 450 eV, in the DFT code. The learned potential PET-MAD searched for the face's reconstruction and the film's placing, and DFT relaxed the lowest that it found, with the ceramic's lower half held and the film's outer layers rigid. There is no dipole correction. Each material's crystal and surface energy, and an insulator's band edges, were calculated once beforehand, and aren't among this design's timed runs.", "check_against_measurements": {"summary": "The work of adhesion was compared with published wetting, mostly read at second hand (Samsonov 1980, Xiao 1996, Nicholas 1998, Frage 2002, and others). Nearly all is of liquid drops, whose works were divided by 0.78, the median ratio of the liquids' measured tensions to the calculated surface energies. Only six pairs on these crystals were scored, too few for a verdict. Changes between Ag, Cu, Co and Ni on TiN were 0.89 J/m² off, against 1.68 for predicting none. The one change of substrate was 2.7 J/m² off, against a single doubtful angle for Co on ZrN, so the least change is supported only for a change of metal. On TiN and TiC, Ag, Cu, Co and Sn came out 0.5 to 1.2 J/m² too high. Pairs that reacted in the laboratory or were disputed were left out, though some are allowed here, such as Co on TiC. The angle was not scored, and the height is unchecked. Those six are all on the rock salt structure. Two that were found later, Cu on Mo₂C and Ag on Ti₂SnC, were missed by 0.1 and 0.2 J/m². The second was calculated to wet fully, so its value is just twice silver's surface energy. The other structures are unchecked, as are films of Sb, Bi and compounds.", "properties": {"work of adhesion": {"bar": "missed, with an error in a change of 1.30 J/m² where at most 0.45 was allowed, on 4 independent changes where 8 were needed", "least_change_taken_as_resolved": "1.5 J/m²"}}}, "work_of_adhesion_J_per_m2": 3.17, "work_to_part_J_per_m2": 3.17, "work_to_part_before_sides_relax_J_per_m2": 4.5, "work_to_part_by_PET_MAD_J_per_m2": 2.35, "contact_angle_degrees": 74, "metal_surface_energy_J_per_m2": 2.48, "ceramic_surface_energy_mean_of_both_faces_J_per_m2": 1.92, "first_layer_above_highest_ceramic_atom_angstrom": 2.21, "first_layer_to_nearest_ceramic_atom": {"Nb–Zr": {"least_angstrom": 2.86, "mean_angstrom": 2.92}, "Nb–N": {"least_angstrom": 2.26, "mean_angstrom": 2.81}}, "in_the_top_angstrom_of_a_cell_of_the_bare_face": "1 N and 1 Zr", "area_angstrom2": 52.4, "film_principal_strains": [-0.0079, -0.0179], "angle_as_laid_between_film_shortest_in_plane_bond_and_face_shortest_repeat_degrees": 9.5, "k_mesh": [6, 2, 1], "structure_relaxed_by_PET_MAD": {"cell_angstrom": [[3.237, 3.237, 0.0], [-9.71, 6.473, 0.0], [0.0, 0.0, 27.709]], "elements": ["Zr", "Zr", "Zr", "Zr", "Zr", "N", "N", "N", "N", "N", "Zr", "Zr", "Zr", "Zr", "Zr", "N", "N", "N", "N", "N", "Zr", "Zr", "Zr", "Zr", "Zr", "N", "N", "N", "N", "N", "Zr", "Zr", "Zr", "Zr", "Zr", "N", "N", "N", "N", "N", "Nb", "Nb", "Nb", "Nb", "Nb", "Nb", "Nb", "Nb", "Nb", "Nb", "Nb", "Nb", "Nb", "Nb", "Nb", "Nb", "Nb", "Nb", "Nb", "Nb", "Nb", "Nb", "Nb", "Nb", "Nb", "Nb", "Nb", "Nb"], "positions_angstrom": [[-4.855, 8.091, 5.649], [-1.618, 4.854, 5.649], [-4.855, 4.854, 5.649], [1.618, 1.618, 5.649], [-1.618, 1.618, 5.649], [-6.473, 9.709, 5.5], [-3.236, 6.472, 5.5], [-6.473, 6.472, 5.5], [0.0, 3.236, 5.5], [-3.236, 3.236, 5.5], [-6.473, 6.473, 7.828], [-3.236, 3.236, 7.828], [-3.236, 6.473, 7.828], [0.0, 0.0, 7.828], [-0.0, 3.236, 7.828], [-4.855, 8.091, 7.828], [-1.618, 4.855, 7.828], [-4.855, 4.855, 7.828], [1.618, 1.618, 7.828], [-1.618, 1.618, 7.828], [-4.863, 8.1, 10.09], [-1.596, 4.835, 10.133], [-4.847, 4.848, 10.09], [1.598, 1.641, 10.133], [-1.617, 1.62, 10.148], [-0.001, 0.007, 10.186], [-3.229, 6.47, 10.13], [-6.474, 6.479, 10.13], [0.004, 3.238, 10.24], [-3.228, 3.233, 10.185], [-6.447, 6.451, 12.372], [-3.243, 3.249, 12.471], [-3.257, 6.498, 12.372], [3.25, 3.228, 12.473], [0.004, 3.238, 12.751], [-4.845, 8.087, 12.376], [-1.64, 4.884, 12.475], [-4.855, 4.862, 12.376], [-8.06, 8.066, 12.474], [-1.614, 1.619, 12.348], [-7.032, 10.287, 15.328], [-6.46, 12.956, 15.64], [-9.129, 12.382, 15.328], [-8.516, 15.0, 14.724], [-11.452, 14.696, 14.628], [-11.19, 17.672, 14.629], [-4.414, 10.899, 14.726], [-5.704, 8.954, 17.377], [-5.217, 11.708, 17.597], [-8.077, 11.335, 17.674], [-7.705, 14.196, 17.596], [-10.458, 13.708, 17.372], [-9.951, 16.438, 17.226], [-12.684, 15.935, 17.228], [-6.922, 10.176, 19.878], [-6.46, 12.95, 19.878], [-9.234, 12.488, 19.878], [-8.772, 15.262, 19.878], [-11.546, 14.799, 19.878], [-11.084, 17.574, 19.878], [-4.148, 10.638, 19.878], [-5.767, 9.02, 22.208], [-5.304, 11.794, 22.208], [-8.078, 11.332, 22.208], [-7.616, 14.106, 22.208], [-10.39, 13.644, 22.208], [-9.928, 16.418, 22.208], [-12.702, 15.955, 22.208]]}, "structure_relaxed_by_DFT": {"cell_angstrom": [[3.237, 3.237, 0.0], [-9.71, 6.473, 0.0], [0.0, 0.0, 27.709]], "elements": ["Zr", "Zr", "Zr", "Zr", "Zr", "N", "N", "N", "N", "N", "Zr", "Zr", "Zr", "Zr", "Zr", "N", "N", "N", "N", "N", "Zr", "Zr", "Zr", "Zr", "Zr", "N", "N", "N", "N", "N", "Zr", "Zr", "Zr", "Zr", "Zr", "N", "N", "N", "N", "N", "Nb", "Nb", "Nb", "Nb", "Nb", "Nb", "Nb", "Nb", "Nb", "Nb", "Nb", "Nb", "Nb", "Nb", "Nb", "Nb", "Nb", "Nb", "Nb", "Nb", "Nb", "Nb", "Nb", "Nb", "Nb", "Nb", "Nb", "Nb"], "positions_angstrom": [[-4.855, 8.091, 5.649], [-1.618, 4.854, 5.649], [-4.855, 4.854, 5.649], [1.618, 1.618, 5.649], [-1.618, 1.618, 5.649], [-6.473, 9.709, 5.5], [-3.236, 6.472, 5.5], [-6.473, 6.472, 5.5], [0.0, 3.236, 5.5], [-3.236, 3.236, 5.5], [-6.473, 6.473, 7.828], [-3.236, 3.236, 7.828], [-3.236, 6.473, 7.828], [0.0, 0.0, 7.828], [0.0, 3.236, 7.828], [-4.855, 8.091, 7.828], [-1.618, 4.855, 7.828], [-4.855, 4.855, 7.828], [1.618, 1.618, 7.828], [-1.618, 1.618, 7.828], [-4.863, 8.101, 10.101], [-1.597, 4.835, 10.153], [-4.845, 4.846, 10.101], [1.598, 1.639, 10.153], [-1.617, 1.619, 10.155], [-0.008, 0.009, 10.172], [-3.23, 6.468, 10.126], [-6.478, 6.479, 10.126], [0.001, 3.237, 10.234], [-3.227, 3.228, 10.172], [-6.444, 6.446, 12.381], [-3.258, 3.262, 12.472], [-3.262, 6.502, 12.381], [3.261, 3.213, 12.472], [0.001, 3.237, 12.742], [-4.843, 8.082, 12.322], [-1.652, 4.893, 12.422], [-4.864, 4.866, 12.322], [-8.054, 8.055, 12.422], [-1.617, 1.619, 12.342], [-7.052, 10.291, 15.238], [-6.468, 12.949, 15.658], [-9.122, 12.37, 15.238], [-8.528, 15.01, 14.679], [-11.46, 14.704, 14.573], [-11.191, 17.663, 14.573], [-4.413, 10.885, 14.68], [-5.706, 8.944, 17.307], [-5.187, 11.662, 17.52], [-8.086, 11.33, 17.59], [-7.749, 14.234, 17.519], [-10.467, 13.714, 17.307], [-9.959, 16.441, 17.158], [-12.688, 15.926, 17.158], [-6.93, 10.173, 19.767], [-6.468, 12.947, 19.767], [-9.242, 12.485, 19.767], [-8.78, 15.259, 19.767], [-11.554, 14.797, 19.767], [-11.091, 17.571, 19.767], [-4.156, 10.636, 19.767], [-5.774, 9.017, 22.098], [-5.312, 11.792, 22.098], [-8.086, 11.329, 22.098], [-7.624, 14.103, 22.098], [-10.398, 13.641, 22.098], [-9.936, 16.415, 22.098], [-12.71, 15.953, 22.098]]}, "notes_on_the_results": {"warnings": ["The ceramic's highest atom, from which the height is taken, is one Zr that stands 0.28 Å higher than the top of the bare face. It needn't have risen alone."]}, "run_times": ["search of a film's placings with PET-MAD (68 atoms): 37 s on 16 vCPUs (AMD EPYC).", "r²SCAN+rVV10 relaxation of a slab, 5 runs (28 to 68 atoms): 51 to 226 s each on 16 vCPUs (AMD EPYC, Intel Xeon)."]}